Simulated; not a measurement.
{"formula": "Y2Sc", "space_group": "R3m", "property": "relaxed structure and formation energy", "method": {"name": "r²SCAN", "program": "dft", "known_error": "On alloys and other crystals with few anions or none in our tests, it missed measured formation enthalpies by 0.05 eV per atom and volumes by 1.5% on average. Its competing phases and elements may have used any of our builds. Put on one zero, their energies agreed within 0.13 meV per atom in nine of ten, but about one magnetic run in fifty ended in another state."}, "notes": ["A learned potential took the relaxation's first steps, and DFT finished it. No distortion of lower symmetry was looked for, except any that an order of spins or orbitals brings, so the crystal may be unstable against one.", "The hull is built from a list of measured and predicted phases of these elements, in the same method. Most of those were relaxed by a learned potential and then loosely by DFT, which in a few left the potential's cell as it was.", "In our tests the cohesive energies of 22 transition metals missed by 0.4 eV per atom on average, and a compound carries its elements' errors in proportion.", "The states at the Fermi level are averaged over about 0.1 eV.", "A label such as Y1 counts that element's sites, in the structure's order.", "The formation energy is relative to hcp Y (ferromagnetic in r²SCAN, unlike the real metal; the moments lower that metal by about 40 meV per Y atom) and hcp Sc (ferromagnetic in r²SCAN, unlike the real metal; the moments lower that metal by about 40 meV per Sc atom).", "r²SCAN can give a metal moments that are too large, or that the real one lacks, and can choose the wrong order."], "structure": {"cell": {"a": 3.527, "c": 25.473}, "sites": [["Y", "3a", 0, 0, 0], ["Y", "3a", 0, 0, 0.2163], ["Sc", "3a", 0, 0, 0.4421]], "relaxed_in": "r²SCAN", "before_relaxation": {"source": "a calculated one, made by putting other elements into a structure from the Materials Project or the Crystallography Open Database and relaxing it with the learned potential PET-OMat", "space_group": "R3m", "cell": {"a": 3.508, "c": 25.1}, "sites": [["Y", "3a", 0, 0, 0], ["Y", "3a", 0, 0, 0.215], ["Sc", "3a", 0, 0, 0.4404]]}}, "values": {"formation_energy_eV_per_atom": 0.053, "energy_above_hull_meV_per_atom": 53, "cohesive_energy_eV_per_atom": 4.04, "band_gap_eV": 0.0, "states_at_fermi_level_per_eV_per_atom": 0.83, "unenhanced_sommerfeld_coefficient_mJ_per_K2_per_mol_of_atoms": 1.96, "density_g_per_cm3": 4.04, "volume_Å3_per_atom": 30.49, "magnetic_order": "ferrimagnetic", "kind_of_order_is_decided_in_this_method": true, "net_moment_μB_per_formula_unit": 0.06, "dimensions_of_bonding": 3, "is_polar": true, "nearest_neighbours_Å": {"Y–Sc": 3.41}, "neighbours": {"Y1": "3 Sc at 3.44 Å and 9 Y (6 at 3.53 and 3 at 3.61 Å) [anticuboctahedron]", "Y2": "3 Sc at 3.41 Å and 9 Y (6 at 3.53 and 3 at 3.61 Å) [cuboctahedron]", "Sc": "6 Y (3 at 3.41 and 3 at 3.44 Å) and 6 Sc at 3.53 Å [anticuboctahedron]"}, "lowest_mixture_of_other_formulas": [{"formula": "Y", "share_of_atoms": 0.667}, {"formula": "Sc", "share_of_atoms": 0.333}], "energy_above_that_mixture_meV_per_atom": 53}, "notes_on_the_results": {"notes": ["Another structure of this formula, one from Alexandria in space group C2/m, lies 20 meV per atom below the crystal. That structure has a formation energy of 0.032 eV per atom and 30.6 Å³ per atom, and is listed with 6 atoms in its primitive cell. On its own mesh of k-points, that structure's gap is zero in r²SCAN."]}, "run_times": {"relaxation_and_ground_state": ["The learned potential PET-MAD, first guess at the structure, which DFT may not use (3 atoms): 12 s on 4 vCPUs (AMD EPYC).", "r²SCAN single point, 7 runs: from 8 s (3 atoms, 100 k-points, spin-polarised) to 55 s (6 atoms, 289 k-points, spin-polarised, light settings) on 4 vCPUs, summing to 2.3 min.", "r²SCAN single point, 2 runs (6 atoms, 392 k-points, spin-polarised, light settings): 12 to 39 s each on 16 vCPUs.", "r²SCAN relaxation, 2 runs (3 atoms, 512 k-points, spin-polarised, 5 steps): 30 to 44 s each on 4 vCPUs.", "r²SCAN relaxation (3 atoms, 2,700 k-points, spin-polarised, 3 steps): 21 s on 16 vCPUs (AMD EPYC).", "r²SCAN single point, 2 runs (6 atoms, 392 k-points, spin-polarised, light settings): 93 s to 2.5 min each on 16 vCPUs.", "r²SCAN single point with band energies (3 atoms, 2,700 k-points, bands at 267 k-points, spin-polarised): 18 s on 16 vCPUs (AMD EPYC).", "Together these used 1.7 vCPU-hours."]}}